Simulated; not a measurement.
{"property": "binding energies and charge levels of a defect pair", "host": "quartz-type GeO₂", "formula": "GeO2", "space_group": "P3_121", "defect": "N on a site of O next to N on a site of O", "symbol": "N_O–N_O", "method": "The defects' values and the gaps are calculated by DFT, and not measured. The main ones are the hybrid HSE06's, with PBE0's and r²SCAN's beside them where those were obtained. The program is the DFT code, a plane-wave PAW code, at 420 eV, with one mean-value k-point in each supercell. In every functional the cell is held at r²SCAN's lattice, and the host's sites and the distances between them are r²SCAN's. At each charge r²SCAN relaxed many starts in the small cell (sites, bonds made or broken, spins and random moves), and the best of those in the main cell. HSE06 then relaxed the best few at the charges that might be stable, with further starts where a carrier might settle on one atom. PBE0, whose gap is wider, relaxed HSE06's lowest states again. Charged cells have Kumagai and Oba's correction (Phys. Rev. B 89, 195205), by our own code, with the static permittivity. Band edges are the perfect crystal's in the same functional, a hybrid's from a coarse mesh plus r²SCAN's change to a fine one, and they aren't shifted to the measured gap. As a check of the size, r²SCAN's lowest structures were relaxed again in the large cell. There is no spin–orbit coupling, dispersion term or vibrational energy. Each run's spin is collinear and fixed. Open shells with no net spin were tried only on dangling bonds in a covalent crystal, or where some moments had turned over by themselves. Holes on separate anions were mostly tried only with parallel spins, so their net spin is undecided.", "known_error": "Against 60 measured levels of pairs, most of them in Si and none a deep one in an oxide, this method's HSE06 missed by 0.09 eV on average and by at most 0.42, so close levels or spins may be in the wrong order, and 14 of the 60 came out metastable or at or beyond a band's edge. Against 18 measured binding energies HSE06 missed by 0.21 eV on average and by at most 0.74, nearly always binding too strongly. Other functionals' values weren't checked against measurements. Levels in wide-gap oxides and nitrides are probably less sure, since they move with the share of exact exchange. The large cell moved about 95% of r²SCAN's levels and bindings by 0.09 eV or less, though it tends to move a layered host's further. Searching 61 defects again, with three times the random moves, found a lower state in HSE06 for 5 of them, by 0.2 to 0.5 eV, and at 7 of 183 stable charges.", "definitions": "The two parts are nearest neighbours of their kinds of site, and an interstitial lies beside its partner or on an atom beside it. A binding energy is the separate parts' energy less the pair's, so it's positive where they attract. At a fixed charge the parts share it in the cheapest way that their counted states allow, which may leave a hole (h⁺) or an electron (e⁻) to the crystal. At a given Fermi level each has its own stable charge, and electrons come and go at that level. A neutral defect is the lowest of its neutral state and its charged ones with their carriers given to the crystal, at the band's edge or self-trapped. Each charge has the lowest sites, shape and spin that were found for it, so a level may join states on unlike sites. Levels are thermodynamic. Stable charges, structures and unlabelled values are HSE06's. A level at or just beyond an edge is of a localised state, and may lie inside the real gap, above all where HSE06's is too narrow. Another functional's values are for the same charges, from its own valence band, and may lie outside its own gap. They're left out where no such state was obtained in it, or its lowest isn't counted. A state isn't counted if a carrier has over 30% of its weight spread on the far half of the atoms, so shallow, hydrogen-like levels are missing, and such a donor or acceptor shows as charged across the gap. Nor is one in which the host breaks down at an extreme charge, by joining its anions with more holes than the parts bring or by further atoms leaving their sites, though most that have a milder charge's shape do count, as do most pairs with v_O at +2. Such states weren't searched in full. A state's energy is its cell's less the perfect cell's, with its electrons exchanged at the valence band's top and no reservoir for its atoms. Its nearest atoms are in Å from its middle. An atom's moment is the spin in its share of the cell, which can be a neighbour's dangling bond's. A small v is a vacancy.", "notes_with_values_in_HSE06_unless_they_name_another_method": ["Some of these results are doubtful; see the notes after them."], "band_gap_eV": {"HSE06": 5.47, "PBE0": 6.21, "r2SCAN": 4.22}, "binding_energies": {"at_fixed_charge": [{"reaction": "N_O(+1) + N_O(+1) → N_O–N_O(+2)", "doubt": "Undecided, since in HSE06 it would move by +0.9 eV with the rearranged states that aren't counted.", "binding_eV": {"HSE06": 3.16, "PBE0": 3.14, "r2SCAN": 2.92, "r2SCAN_in_the_large_cell": 2.93}}, {"reaction": "N_O(0) + N_O(+1) → N_O–N_O(+1)", "binding_eV": {"HSE06": 2.91, "PBE0": 2.9, "r2SCAN": 2.64, "r2SCAN_in_the_large_cell": 2.68}}, {"reaction": "N_O(0) + N_O(0) → N_O–N_O(0)", "binding_eV": {"HSE06": 1.2, "PBE0": 1.18, "r2SCAN": 0.92, "r2SCAN_in_the_large_cell": 0.95}}, {"reaction": "N_O(-1) + N_O(-1) → N_O–N_O(-2)", "binding_eV": {"HSE06": -0.51, "PBE0": -0.51, "r2SCAN": -0.51, "r2SCAN_in_the_large_cell": -0.5}}], "by_fermi_level_in_HSE06": [{"fermi_level": "the host's own trapped hole's", "reaction": "N_O(+2) + N_O(+2) + 2 e⁻ → N_O–N_O(+2)", "doubt": "Undecided, since in HSE06 it would move by +2.4 eV with the rearranged states that aren't counted.", "binding_eV": {"HSE06": 0.91}}, {"fermi_level": "mid-gap", "reaction": "N_O(0) + N_O(0) → N_O–N_O(+1) + e⁻", "doubt": "Undecided, since in HSE06 it would move by +0.5 eV with the rearranged states that aren't counted.", "binding_eV": {"HSE06": 1.6}}, {"fermi_level": "the conduction band's bottom", "reaction": "N_O(-1) + N_O(-1) → N_O–N_O(-2)", "binding_eV": {"HSE06": -0.51}}], "between_neutral_defects_in_HSE06": {"binding_eV": {"HSE06": 1.2}, "with_their_carriers_in_the_crystal": []}, "further_apart_in_r2SCAN": {"charge": -2, "about": "Some pairings beyond nearest neighbours, on the nearest pair's kinds of site, each relaxed once at its spin, with no search. A negative energy means that it's bound more strongly.", "pairings": [{"sites_apart_Å": 3.93, "energy_above_the_nearest_pair_eV": {"r2SCAN": 0.01}}, {"sites_apart_Å": 3.93, "energy_above_the_nearest_pair_eV": {"r2SCAN": 0.02}}]}}, "stable_charges_in_HSE06": [2, 1, 0, -2], "charge_transition_levels": [{"transition": "(+2/+1)", "above_valence_band_eV": {"HSE06": 1.67, "PBE0": 2.06, "r2SCAN": 0.86, "r2SCAN_in_the_large_cell": 0.83}, "below_conduction_band_in_HSE06_eV": 3.79}, {"transition": "(+1/0)", "above_valence_band_eV": {"HSE06": 3.13, "PBE0": 3.53, "r2SCAN": 2.31, "r2SCAN_in_the_large_cell": 2.31}, "below_conduction_band_in_HSE06_eV": 2.33}, {"transition": "(0/-2)", "above_valence_band_eV": {"HSE06": 4.37, "PBE0": 4.76, "r2SCAN": 3.34, "r2SCAN_in_the_large_cell": 3.35}, "below_conduction_band_in_HSE06_eV": 1.1}], "levels_of_metastable_charges_between": [{"transition": "(0/-1)", "above_valence_band_eV": {"HSE06": 4.51, "r2SCAN": 3.28}, "below_conduction_band_in_HSE06_eV": 0.96}, {"transition": "(-1/-2)", "above_valence_band_eV": {"HSE06": 4.22, "r2SCAN": 3.39}, "below_conduction_band_in_HSE06_eV": 1.25}], "parts_alone": {"N_O": {"stable_charges_in_HSE06": [2, 1, 0, -1], "charge_transition_levels": [{"transition": "(+2/+1)", "above_valence_band_eV": {"HSE06": 1.15, "PBE0": 1.54, "r2SCAN": 0.15, "r2SCAN_in_the_large_cell": 0.19}, "below_conduction_band_in_HSE06_eV": 4.32}, {"transition": "(+1/0)", "above_valence_band_eV": {"HSE06": 1.42, "PBE0": 1.81, "r2SCAN": 0.58, "r2SCAN_in_the_large_cell": 0.58}, "below_conduction_band_in_HSE06_eV": 4.05}, {"transition": "(0/-1)", "above_valence_band_eV": {"HSE06": 3.51, "PBE0": 3.91, "r2SCAN": 2.62, "r2SCAN_in_the_large_cell": 2.63}, "below_conduction_band_in_HSE06_eV": 1.96}]}}, "states": [{"method": "HSE06", "charge": 2, "stable_for_fermi_levels_eV": [0.0, 1.67], "net_spin_μB": 0, "structure": "One N lies 0.53 Å from a 2-fold site of O, with 1 N at 1.22 Å and 2 Ge at 2.05 to 2.17 Å. One N lies between the sites, with 1 N at 1.22 Å, 2 Ge at 2.11 to 2.17 Å and 2 O at 2.67 to 2.69 Å. A 2-fold site of O is empty, 2.70 Å from the N and 1.53 Å from the N. Those two atoms are 1.22 Å apart.", "energy_eV": {"HSE06": 365.096}, "of_which_Kumagai_Oba_correction_eV": 1.134, "nearest_atoms": ["N 0.04 -1.20 0.49", "N -0.08 -0.15 -0.12", "Ge -0.99 -1.24 2.26", "Ge -1.87 0.87 0.33", "Ge 1.08 0.33 -1.89", "Ge 0.96 -3.11 -0.02"], "next_state_found": {"method": "HSE06", "higher_by_eV": {"HSE06": 0.16}, "net_spin_μB": 0, "structure": "One Ge lies between the sites, with 3 O at 1.70 to 1.88 Å and 1 N at 1.99 Å. One N lies 0.71 Å from a 2-fold site of O, with 1 N at 1.21 Å, 2 Ge at 1.99 to 2.05 Å and 1 O at 2.56 Å. One N lies between the sites, with 1 N at 1.21 Å and 2 Ge at 2.00 to 2.54 Å. A 4-fold site of Ge is empty, 1.41 Å from the Ge, 1.18 Å from the N and 1.18 Å from the N. A 2-fold site of O is empty, 3.11 Å from the Ge, 2.27 Å from the N and 1.13 Å from the N. The two empty sites are 1.75 Å apart."}}, {"method": "HSE06", "charge": 1, "stable_for_fermi_levels_eV": [1.67, 3.13], "net_spin_μB": 1, "structure": "One N lies 0.46 Å from a 2-fold site of O, with 1 N at 1.35 Å and 2 Ge at 1.93 to 1.96 Å. One N lies between the sites, with 1 N at 1.35 Å and 2 Ge at 1.96 Å. A 2-fold site of O is empty, 2.74 Å from the N and 1.44 Å from the N. Those two atoms are 1.35 Å apart. Its largest moments, in μB, are 0.48 on N and 0.45 on N.", "energy_eV": {"HSE06": 366.768}, "of_which_Kumagai_Oba_correction_eV": 0.307, "nearest_atoms": ["N 0.08 -1.25 0.52", "N -0.08 -0.08 -0.13", "Ge -0.91 -1.27 2.17", "Ge 0.97 0.31 -1.74", "Ge -1.79 0.77 0.27", "Ge 0.85 -2.98 -0.02", "O 0.61 1.72 -2.69"], "next_state_found": {"method": "HSE06", "higher_by_eV": {"HSE06": 0.16}, "net_spin_μB": 1, "structure": "One N lies 0.51 Å from a 2-fold site of O, with 1 N at 1.15 Å and 1 Ge at 1.97 Å. One N lies 0.69 Å from a 2-fold site of O, with 1 N at 1.15 Å and 1 Ge at 2.04 Å. A 2-fold site of O is empty, 3.15 Å from the N and 2.20 Å from the N. Those two atoms are 1.15 Å apart. Of the host's other atoms, these have drawn together: Ge–Ge from 3.16 to 2.45 Å. Its largest moments, in μB, are 0.47 on N and 0.28 on N."}}, {"method": "HSE06", "charge": 0, "stable_for_fermi_levels_eV": [3.13, 4.37], "net_spin_μB": 0, "structure": "One N lies 0.43 Å from a 2-fold site of O, with 1 N at 1.49 Å and 2 Ge at 1.84 to 1.85 Å. One N lies between the sites, with 1 N at 1.49 Å and 2 Ge at 1.84 to 1.86 Å. A 2-fold site of O is empty, 2.77 Å from the N and 1.31 Å from the N. Those two atoms are 1.49 Å apart.", "energy_eV": {"HSE06": 369.901}, "of_which_Kumagai_Oba_correction_eV": 0, "nearest_atoms": ["N 0.12 -1.30 0.55", "N -0.06 0.01 -0.12", "Ge -0.88 -1.30 2.09", "Ge 0.88 0.28 -1.69", "Ge 0.74 -2.95 -0.04", "Ge -1.77 0.68 0.18", "O 0.55 1.67 -2.72"], "next_state_found": {"method": "HSE06", "higher_by_eV": {"HSE06": 1.14}, "net_spin_μB": 2, "structure": "One N lies on a 2-fold site of O, with 2 Ge at 1.84 Å. One N lies on a 2-fold site of O, with 2 Ge at 1.82 to 1.83 Å. Those two atoms are 3.08 Å apart. Its largest moments, in μB, are 0.95 on N and 0.91 on N."}}, {"method": "HSE06", "charge": -1, "stable_for_fermi_levels_eV": null, "net_spin_μB": 1, "structure": "One N lies on a 2-fold site of O, with 2 Ge at 1.75 Å. One N lies on a 2-fold site of O, with 2 Ge at 1.81 Å. Those two atoms are 2.83 Å apart. Its largest moments, in μB, are 0.85 on N and 0.10 on N.", "energy_eV": {"HSE06": 374.413}, "of_which_Kumagai_Oba_correction_eV": 0.245}, {"method": "HSE06", "charge": -2, "stable_for_fermi_levels_eV": [4.37, 5.47], "net_spin_μB": 0, "structure": "One N lies on a 2-fold site of O, with 2 Ge at 1.73 Å. One N lies on a 2-fold site of O, with 2 Ge at 1.73 Å. Those two atoms are 3.56 Å apart.", "energy_eV": {"HSE06": 378.632}, "of_which_Kumagai_Oba_correction_eV": 1.044, "nearest_atoms": ["N -1.45 -0.83 -0.60", "N 1.45 0.83 0.60", "Ge 2.49 -0.51 0.95", "Ge -0.81 -2.41 -0.94", "Ge 1.67 1.74 -0.86", "Ge -2.35 -0.57 0.85"], "next_state_found": {"method": "HSE06", "higher_by_eV": {"HSE06": 0.12}, "net_spin_μB": 0, "structure": "One N lies on a 2-fold site of O, with 2 Ge at 1.73 to 1.74 Å. One N lies 0.30 Å from a 2-fold site of O, with 2 Ge at 1.74 Å. Those two atoms are 3.22 Å apart."}}], "search": {"charges_tried": [-4, -3, -2, -1, 0, 1, 2, 3, 4], "r2SCAN_relaxations_in_the_small_cell": 460, "r2SCAN_relaxations_in_the_main_cell": 49, "HSE06_relaxations": 20}, "host_crystal": {"lattice": "relaxed in r²SCAN", "primitive_cell_Å": ["4.9865 0.0000 0.0000", "-2.4932 4.3184 0.0000", "0.0000 0.0000 5.6772"], "atoms_Å": ["Ge 2.2495 0.0000 1.8924", "Ge -1.1247 1.9481 3.7848", "Ge 1.3685 2.3703 0.0000", "O -1.2737 3.0090 2.4028", "O 0.5242 1.7109 4.2952", "O 0.7495 3.9169 0.5104", "O 3.2427 0.4015 3.2744", "O 1.2196 1.3094 1.3820", "O 3.0174 2.6075 5.1668"], "static_permittivity_in_r2SCAN_xx_yy_zz": [5.9, 5.9, 6.0], "supercells": {"small": {"atoms": 72, "nearest_image_Å": 10.3}, "main": {"atoms": 126, "nearest_image_Å": 12.4, "matrix": [[0, 1, -2], [2, -1, 0], [-3, -2, 0]], "k_point": [0.23, 0.353, -0.208]}, "large": {"atoms": 270, "nearest_image_Å": 16}}}, "notes_on_the_results": {"notes_with_values_in_HSE06_unless_they_name_another_method": ["N_O–N_O(+2) has a state in which atoms of the host have joined or left their sites, which isn't counted, whether the host or a guest holds the further holes. It would lie under the less positive charges for a Fermi level below 3.18 eV. The state that is given lies 1.55 eV above it.", "N_O–N_O(+3) has a state in which atoms of the host have joined or left their sites, which isn't counted, whether the host or a guest holds the further holes. It would lie under the less positive charges for a Fermi level below 2.64 eV.", "N_O–N_O(+4) has a state in which atoms of the host have joined or left their sites, which isn't counted, whether the host or a guest holds the further holes. It would lie under the less positive charges for a Fermi level below 2.86 eV.", "N_O(+2) has more of the host's atoms off their sites than at -1, so its further carriers may be held by the rearranged host as much as by the defect.", "N_O(+2) has a state in which atoms of the host have joined or left their sites, which isn't counted, whether the host or a guest holds the further holes. It would lie under the less positive charges for a Fermi level below 1.73 eV. The state that is given lies 0.89 eV above it.", "N_O(+3) has a state in which atoms of the host have joined or left their sites, which isn't counted, whether the host or a guest holds the further holes. It would lie under the less positive charges for a Fermi level below 1.61 eV.", "In HSE06 the host traps a hole by itself, 0.03 eV from the band's edge, so a further one that a defect holds no more than 0.05 eV deeper isn't counted."]}, "run_times": ["search of many r²SCAN relaxations, four at a time, in the small cell, 10 runs (72 atoms): 603 to 1,649 s each on 16 vCPUs (AMD EPYC).", "r²SCAN relaxation, in the main cell, 52 runs: 32 to 237 s each on 8 vCPUs (AMD EPYC, Intel Xeon).", "HSE06 band edges, in the primitive cell (9 atoms): 16 s on 32 vCPUs (AMD EPYC).", "r²SCAN band edges, in the primitive cell, 2 runs (9 atoms): 5 to 15 s each on 32 vCPUs (AMD EPYC).", "HSE06 relaxation, in the main cell, 21 runs: 5 to 18 s each on one H100.", "r²SCAN relaxation, in the large cell, 5 runs: 4 to 9 s each on one H100.", "PBE0 relaxation, in the main cell, 5 runs: 5 to 8 s each on one H100.", "PBE0 band edges, in the primitive cell (9 atoms): 15 s on 32 vCPUs (AMD EPYC)."]}